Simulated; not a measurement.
{"formula": "BaMnSnF6", "space_group": "P3", "property": "infrared spectrum", "method": {"name": "r²SCAN+U (U = 1.7 eV on Mn), from the harmonic vibrations at Γ and the Born charges, with those charges from Berry phases, and with the electronic permittivity in HSE06", "program": "dft", "known_error": "In our tests of r²SCAN on 200 measured infrared and Raman lines of 41 crystals, half of the frequencies were within 1.6% and nine in ten within 7%, soft ones worst, but no intensity was compared with a measurement; none of those tests was on a magnet."}, "notes": ["In our tests HSE06's electronic permittivity was 5% below the measured one in MnO, and 7 to 25% below PBEsol+U's in four oxides.", "By symmetry, the optical modes are 8A + 8E, seen in both Raman and infrared spectra.", "Only a few kinds of bond are examined in naming a mode's motion, so it may also stretch others.", "The magnetic order has less symmetry than the atoms, and the modes are averaged over its domains, so any splitting that it causes is left out.", "The lines are at their harmonic, transverse frequencies. Stability away from Γ wasn't calculated. Intensities are areas, averaged over directions and for a mole of the formula as it's written. A relative one has the largest as 100. Brackets give the direction of the field that is absorbed. Only the main shares of the kinetic energy are given.", "The values leave out spin–orbit coupling.", "The remaining notes are on the crystal's structure and ground state.", "In our tests on five chlorides and bromides, the gap in r²SCAN with a U was up to 1.5 eV too narrow. We have tested no fluoride, whose gap may be several eV too narrow.", "r²SCAN+U can choose the wrong magnetic order, or give one to a crystal that really has none."], "caution": "The crystal's structure or ground state is in some doubt; see the notes after the results.", "values": {"infrared_active_lines": 16, "strongest_line_cm-1": 81, "its_intensity_km_per_mol": 729, "total_intensity_km_per_mol": 2493, "highest_polar_longitudinal_frequency_cm-1": 443, "lines": [{"frequency_cm-1": 81, "symmetry": "E (⊥ c)", "relative_intensity": 100, "raman_active": true, "kinetic_energy": "F 61%, Sn 38%", "motion": "stretches Sn–F"}, {"frequency_cm-1": 84, "symmetry": "A (∥ c)", "relative_intensity": 0, "raman_active": true, "kinetic_energy": "Sn 48%, Mn 23%, Ba 15%"}, {"frequency_cm-1": 109, "symmetry": "A (∥ c)", "relative_intensity": 4, "raman_active": true, "kinetic_energy": "Ba 46%, Mn 44%"}, {"frequency_cm-1": 121, "symmetry": "E (⊥ c)", "relative_intensity": 38, "raman_active": true, "kinetic_energy": "Ba 61%, F 23%"}, {"frequency_cm-1": 134, "symmetry": "A (∥ c)", "relative_intensity": 9, "raman_active": true, "kinetic_energy": "F 93%", "motion": "stretches Sn–F"}, {"frequency_cm-1": 138, "symmetry": "E (⊥ c)", "relative_intensity": 11, "raman_active": true, "kinetic_energy": "F 92%"}, {"frequency_cm-1": 184, "symmetry": "E (⊥ c)", "relative_intensity": 9, "raman_active": true, "kinetic_energy": "F 57%, Mn 34%"}, {"frequency_cm-1": 187, "symmetry": "A (∥ c)", "relative_intensity": 31, "raman_active": true, "kinetic_energy": "F 83%"}, {"frequency_cm-1": 212, "symmetry": "A (∥ c)", "relative_intensity": 0, "raman_active": true, "kinetic_energy": "F 97%"}, {"frequency_cm-1": 225, "symmetry": "E (⊥ c)", "relative_intensity": 3, "raman_active": true, "kinetic_energy": "F 96%"}, {"frequency_cm-1": 247, "symmetry": "E (⊥ c)", "relative_intensity": 11, "raman_active": true, "kinetic_energy": "F 74%, Mn 21%"}, {"frequency_cm-1": 284, "symmetry": "E (⊥ c)", "relative_intensity": 43, "raman_active": true, "kinetic_energy": "F 92%", "motion": "stretches Sn–F"}, {"frequency_cm-1": 294, "symmetry": "A (∥ c)", "relative_intensity": 27, "raman_active": true, "kinetic_energy": "F 85%", "motion": "stretches Mn–F"}, {"frequency_cm-1": 337, "symmetry": "A (∥ c)", "relative_intensity": 9, "raman_active": true, "kinetic_energy": "F 95%", "motion": "stretches Sn–F"}, {"frequency_cm-1": 364, "symmetry": "E (⊥ c)", "relative_intensity": 38, "raman_active": true, "kinetic_energy": "F 78%, Mn 21%", "motion": "stretches Mn–F"}, {"frequency_cm-1": 419, "symmetry": "A (∥ c)", "relative_intensity": 7, "raman_active": true, "kinetic_energy": "F 99%", "motion": "stretches Mn–F"}]}, "structure": {"cell": {"a": 6.056, "c": 4.402}, "sites": [["Ba", "1a", 0, 0, 0], ["Mn", "1b", "1/3", "2/3", 0.3502], ["Sn", "1c", "2/3", "1/3", 0.4294], ["F", "3d", 0.0827, 0.7726, 0.5275], ["F", "3d", 0.4547, 0.0252, 0.0979]], "relaxed_in": "r²SCAN+U (U = 1.7 eV on Mn)", "starting_structure": "a calculated one from the Alexandria database"}, "ground_state": {"method": "r²SCAN+U", "program": "dft", "energy_above_hull_meV_per_atom": 53, "magnetic_order": "antiferromagnetic", "kind_of_order_is_decided_in_this_method": false}, "notes_on_the_results": {"notes": ["The Born charges, as means over directions and each element's atoms, are 2.74 for Ba, 2.38 for Mn, 2.96 for Sn and −1.35 for F. A line's dipole needn't follow from the mean Born charges, since their principal values run from 1.62 to 2.77 for Mn and from −1.90 to −0.92 for F.", "The remaining notes are on the crystal's structure and ground state.", "The magnetic order is undecided, since the lowest states are too close to rank with confidence.", "The gap depends on the order: in r²SCAN+U and on the same k-points, another state, with a net moment of 5.0 μB per formula unit, has a gap that is 0.05 eV narrower."]}, "run_times": {"this_property": ["r²SCAN+U finite-difference Γ-point phonons with their ground state (18 atoms, 36 k-points, spin-polarised): 10 min on 16 vCPUs (Intel Xeon).", "r²SCAN+U single point with Berry-phase polarisation, 55 runs (18 atoms, 36 k-points, spin-polarised): 9 to 37 s each on 16 vCPUs, summing to 16 min.", "HSE06 single point (18 atoms, 12 k-points, spin-polarised): 22 s on 16 vCPUs (AMD EPYC).", "HSE06 DFPT permittivity and Born charges with their ground state (18 atoms, 12 k-points, further k-points of its own for the field's response, spin-polarised): 4.5 min on 16 vCPUs (AMD EPYC).", "Together these used 8.2 vCPU-hours."]}}